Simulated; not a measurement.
{"formula": "SnF3", "space_group": "C2/c", "property": "band gap", "method": {"name": "HSE06, without phonons or spin–orbit coupling, but for the values that name the coupling", "program": "dft"}, "notes": ["The change that spin–orbit coupling makes to the gap is from HSE06 made self-consistent with it.", "Coordinates of k are in the reciprocal axes of the conventional cell."], "structure": {"cell": {"a": 10.031, "b": 5.087, "c": 10.142, "beta": 103.63}, "sites": [["Sn", "4c", 0.25, 0.25, 0], ["Sn", "4e", 0, 0.2386, 0.25], ["F", "8f", 0.0885, 0.4227, 0.8747], ["F", "8f", 0.14, 0.0665, 0.4917], ["F", "8f", 0.1833, 0.3703, 0.1594]], "relaxed_in": "r²SCAN", "starting_structure": "a guess, made by putting other elements into another crystal's structure, and relaxing or resizing it with learned potentials"}, "values": {"band_gap_eV": 4.95, "gap_type": "direct", "valence_top_at": "zone-boundary point k = (1, 0, 0)", "conduction_bottom_at": "zone-boundary point k = (1, 0, 0)", "least_direct_gap_eV": 4.95, "band_gap_with_spin_orbit_eV": 4.94, "least_direct_gap_with_spin_orbit_eV": 4.94}, "ground_state": {"method": "r²SCAN", "program": "dft", "energy_above_hull_meV_per_atom": 0, "band_gap_eV": 4.13, "band_gap_with_spin_orbit_eV": 4.12, "magnetic_order": "none"}, "notes_on_the_results": {"notes": ["The valence bands are as high at a point near k = (1, 0.15, 0), to within 0.01 eV."], "on_the_method": {"known_error": "In our tests on ten ionic halides to which it gave 4 to 6 eV, HSE06 was 1.1 to 2.6 eV narrower than the measured band gap."}}, "run_times": {"this_property": ["HSE06 single point with band energies, 2 runs (16 atoms, 24 k-points): 13 s (bands at 1 k-point) and 15 s (bands at 4 k-points) on 16 vCPUs (AMD EPYC).", "HSE06+SOC single point with band energies (16 atoms, 24 k-points, bands at 1 k-point): 83 s on 16 vCPUs (AMD EPYC).", "Together these used 30 vCPU-minutes."]}}